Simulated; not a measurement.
{"formula": "CsRb2H3", "space_group": "P-3m1", "property": "spin–orbit splittings at the band edges", "method": {"name": "r²SCAN with spin–orbit coupling", "program": "dft", "known_error": "In our tests on 11 semiconductors with no atom heavier than tellurium, r²SCAN's split-off energies were typically 5% under the measured ones (in Carrier and Wei, arXiv:cond-mat/0403409), while its gaps are usually too narrow, and its spin splittings have had only one test against measurement (Sakano et al., arXiv:1205.3005)."}, "notes": ["The bands, and so the gap, were made self-consistent with spin–orbit coupling, with no atom moved.", "The crystal has an inversion, which with time reversal keeps every level twofold, so no band's spins are split.", "The remaining notes are on the crystal's structure and ground state.", "The gap in r²SCAN+rVV10 is typically 20 to 30% too narrow, by our tests."], "structure": {"cell": {"a": 4.274, "c": 10.552}, "sites": [["Cs", "1a", 0, 0, 0], ["Rb", "2d", "1/3", "2/3", 0.3394], ["H", "1b", 0, 0, 0.5], ["H", "2d", "1/3", "2/3", 0.8196]], "relaxed_in": "r²SCAN+rVV10", "starting_structure": "a calculated one from the Open Quantum Materials Database"}, "values": {"r²SCAN_gap_without_the_coupling_eV": 2.94, "r²SCAN_gap_with_the_coupling_eV": 2.94, "valence_top_at": "A", "conduction_bottom_at": "L", "valence_spin_splitting_meV": 0, "valence_spin_splitting_coefficient_α_eV_Å": 0, "conduction_spin_splitting_meV": 0, "conduction_spin_splitting_coefficient_α_eV_Å": 0}, "ground_state": {"method": "r²SCAN+rVV10", "program": "dft", "energy_above_hull_meV_per_atom": 5, "magnetic_order": "none"}, "notes_on_the_results": {"notes": ["Without the coupling, neither edge is a threefold level that lies clear of the other bands, so no split-off energy is given."]}, "run_times": {"this_property": ["r²SCAN single point, 2 runs (6 atoms): 5 s (81 k-points) and 7 s (243 k-points) on 4 vCPUs (Intel Xeon).", "r²SCAN single point with band energies, 2 runs (6 atoms, 81 k-points): 10 s (bands at 59 k-points) and 16 s (bands at 11 k-points) on 4 vCPUs (Intel Xeon).", "r²SCAN+SOC single point with band energies (6 atoms, 81 k-points, with a search for the band edges over many further k-points): 7 s on 16 vCPUs (Intel Xeon).", "Together these used 4.4 vCPU-minutes."]}}